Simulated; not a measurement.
{"formula": "LaZrSn", "space_group": "I4/mmm", "property": "optical response and colour of a metal", "method": {"name": "r²SCAN", "program": "dft", "known_error": "In our tests on 21 metals, its reflectance near 633 nm missed the measured one by 4 percentage points in the median, but by 19 to 28 in copper, TiN and AuAl₂, and in an earlier test by 38 in VN."}, "notes": ["The spectrum is that of independent particles, without local fields or spin–orbit coupling. The free electrons' damping isn't calculated, but taken as 0.1 eV. The transitions between bands are smeared by 0.1 eV, and their lifetimes, which would smooth peaks and dips, are left out.", "A reflectance is a flat surface's at normal incidence, and the colour is that of its mirror reflection in daylight. They and ε are means over polarisations. The film is free-standing and has that mean ε, and the sunlight is AM1.5G. The sphere is far smaller than the wavelength, and a value for a range is a mean over photon energy.", "These are the figures of the magnetic order that is given, and can change much with that order. The plasma energy and colour can be far off if the moments are false. r²SCAN misplaces the f levels of La, so the transitions from or to them are unreliable.", "The lowest plasmon is taken as the first energy at which ε₁ rises through zero with an ε₂ under 2, or under 5 if that zero is sharp. The strongest peak of energy loss can lie far higher. Over 8 eV ε₁ often grazes zero, so the plasmon can be many eV wide, and another zero could have counted. Its energy hasn't been tested against measurement.", "The remaining notes are on the crystal's structure and ground state.", "r²SCAN can give a metal moments that are too large, or that the real one lacks, and can choose the wrong order."], "values": {"unscreened_plasma_energy_of_free_electrons_eV": 2.59, "least_unscreened_plasma_energy_over_polarisations_eV": 1.53, "polarisation_of_plasmon_and_onset": "across c", "lowest_plasmon_eV": 13.42, "interband_onset_eV": null, "reflectance_percent": {"450 nm": 43, "550 nm": 44, "633 nm": 48, "650 nm": 49}, "permittivity_at_633_nm": {"ε1": 1.9, "ε2": 16}, "interband_ε2": {"0.5 eV": 23, "0.75 eV": 22, "1 eV": 20, "1.25 eV": 22, "1.5 eV": 19, "2 eV": 15, "3 eV": 12, "5 eV": 8.2}, "colour_CIELAB": {"L*": 72, "a*": 3, "b*": 2, "C*": 4}, "sunlight_absorbed_by_an_opaque_piece_percent": 52, "daylight_through_a_10_nm_film_percent": 32, "width_of_hyperbolic_range_eV": 0.0, "absorption_of_a_small_sphere_in_water_um2_per_um3": {"400 to 700 nm": 16, "700 to 1350 nm": 5.5}, "mean_interband_ε2_from_800_to_2500_nm": 21}, "structure": {"cell": {"a": 4.497, "c": 17.444}, "sites": [["La", "4e", 0, 0, 0.1766], ["Zr", "4c", 0, 0.5, 0], ["Sn", "4e", 0, 0, 0.3784]], "relaxed_in": "r²SCAN", "starting_structure": "a calculated one from the Alexandria database"}, "ground_state": {"method": "r²SCAN", "program": "dft", "energy_above_hull_meV_per_atom": 12, "magnetic_order": "ferromagnetic"}, "notes_on_the_results": {"notes": ["The free electrons' plasma energy is 2.59 eV (3.0 across c and 1.5 along c). The plasmon is given for light polarised across c, where the crystal conducts best. That polarisation's ε₁ first rises through zero at 0.69 eV, but with an ε₂ of 24 that is too damped to count as a plasmon. The lowest zero that is sharp, or has little loss, is the plasmon at 13.42 eV.", "Up to 8 eV, the mean ε₂ of the transitions between bands has a local peak of 8.7 at 5.3 eV. For light polarised across c, the ε₂ of the transitions between bands is already over 1 at 0.3 eV, the lowest energy that is looked at, so no onset is given. A clear window, in which it stays under 1 just above the plasmon, is looked for only where the plasmon lies under 5 eV.", "At 633 nm, depending on the polarisation, it reflects 46% across c and 50% along c, a contrast of 4 points.", "The absorption of a small sphere of it in water has no strong, clear peak between 0.5 and 5 eV, but rises to 50 μm² per μm³ by 5 eV. The sphere's plasmon needs ε₁ near −3.5 and a small ε₂.", "From 5.05 eV to 6.18 eV, ε₁ is negative for one polarisation and positive for another, and that is the widest of several such stretches. But to count as hyperbolic it has to be larger in size than ε₂ in both, and no such range is 0.05 eV wide. Within that stretch it comes nearest at 5.35 eV, where ε is −1.8 + 8.5i across c and 1.8 + 8.7i along c."]}, "run_times": {"this_property": ["r²SCAN single point with independent-particle optics (6 atoms, 512 k-points, 123 bands, k·p interpolation between the k-points, spin-polarised): 2.3 min on 4 vCPUs (AMD EPYC)."]}}